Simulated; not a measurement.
{"formula": "K3BeF5", "space_group": "I4/mcm", "property": "band gap", "method": {"name": "HSE06, without phonons or spin–orbit coupling, but for the values that name the coupling", "program": "dft"}, "notes": ["The remaining notes are on the crystal's structure and ground state.", "A measured crystal that otherwise matches it is reported with a distortion to a lower symmetry, which the calculated one lacks."], "structure": {"cell": {"a": 7.08, "c": 10.74}, "sites": [["K", "4a", 0, 0, 0.25], ["K", "8h", 0.1783, 0.6783, 0], ["Be", "4b", 0, 0.5, 0.25], ["F", "4c", 0, 0, 0], ["F", "16l", 0.1249, 0.6249, 0.3355]], "relaxed_in": "r²SCAN", "starting_structure": "a measured one from the Crystallography Open Database"}, "values": {"band_gap_eV": 8.64, "gap_type": "direct", "valence_top_at": "Γ", "conduction_bottom_at": "Γ", "least_direct_gap_eV": 8.64, "band_gap_with_spin_orbit_eV": 8.62}, "ground_state": {"method": "r²SCAN", "program": "dft", "energy_above_hull_meV_per_atom": 0, "band_gap_eV": 7.34, "magnetic_order": "none"}, "notes_on_the_results": {"notes": ["The gap with spin–orbit coupling is HSE06's, less the 0.02 eV that the coupling takes from the gap in r²SCAN on this structure.", "The remaining notes are on the crystal's structure and ground state.", "The crystal's relaxation began in space group P4/ncc with 36 atoms in the primitive cell, and ended within 0.03 Å of the higher symmetry of space group I4/mcm."], "on_the_method": {"known_error": "In our tests on 19 halides to which it gave over 6 eV, HSE06 was 2 eV narrower than the measured gap on average."}}, "run_times": {"this_property": ["HSE06 single point with band energies (18 atoms, 3×3×3 k-mesh, bands at 5 k-points): 13 s on 16 vCPUs (AMD EPYC).", "r²SCAN+SOC single point with band energies (18 atoms, 75 k-points, with a search for the band edges over many further k-points): 24 s on 16 vCPUs (AMD EPYC).", "Together these used 9.9 vCPU-minutes.", "Of these, the runs added for a study of the band edges with spin–orbit coupling (methods run: r²SCAN+SOC) used 6.4 vCPU-minutes.", "A calculation may also rest on runs that weren't added for it."]}}